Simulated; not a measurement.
{"material": "amorphous Zn₆₉In₁₆Mg₁₅ oxide", "family": "amorphous oxide semiconductors", "design": {"base": "Zn", "second": "In", "second_percent": 16, "third": "Mg", "third_percent": 15, "fourth": null, "fourth_percent": 0}, "nominal_atomic_percent": {"In": 7.69, "Mg": 7.21, "O": 51.92, "Zn": 33.17}, "method": "One cell of this glass, which learned potentials quenched from the melt and DFT then relaxed. One cell's values scatter about the glass's. Springs kept the hot anions from pairing. So fast a quench leaves more disorder than a real glass has, and the composition may really crystallise or unmix. VASP then calculated the cells in r²SCAN+rVV10 at one k-point, without spin. A cell counts as relaxed if no force is over 0.15 eV/Å. A learned potential proposes how the ions follow a strain or a field, and directions in which it slides are pinned. That can leave one cell's modulus a fifth too high. The moduli are Voigt's averages, an upper bound. Neighbours are counted within 1.32 times the cation's usual distance to its three nearest anions, and their means are over the cations. The mean bond length averages each kind of bond's median. The formation energy is from the elements' crystals and molecules, whose runs had their own cutoff and k-meshes, with no correction. The electrons' responses are plain r²SCAN's. ε∞ is from our DFT code, by perturbation theory on a 3×3×3 mesh, with the cells as VASP had relaxed them. The ions' part of κ is VASP's, with Born charges from a finite field at one k-point. The spectrum is VASP's, of independent electrons on a 3×3×3 mesh, with the empty bands raised by HSE06's shift. Tauc's line is fitted where α is 30,000 to 200,000 per cm, and no gap is given where it ends well below the cells' lowest transitions. The index is at 633 nm, from our DFT code's ε∞, with that spectrum's dispersion.", "check_against_measurements": {"summary": "Against measurements on dense films and bulk glasses of oxides and oxynitrides, this method's mean error, and its root-mean-square error in a change, were: density 1% low and 5% (45 cases); Young's modulus 18% low and 21% (29 cases); index 1% high and 3% (34 cases); dielectric constant κ 3% low and 37% (76 cases); Tauc gap 13% low and 23% (31 cases, and 1 with no value). Over amorphous materials of all sorts, they were 1% high and 2% for 50 bond lengths, and 1% high and 13% for 53 coordination numbers. No formation energy or thermal conductivity was compared. Those cases had ε∞ from VASP's finite field at one k-point, so the index and κ with our DFT code's ε∞ haven't been compared with measurements.", "properties": {"density": {"bar": "met", "least_change_taken_as_resolved": "12%"}, "Young's modulus": {"bar": "missed, with an error in a change of 21% (23% among films), against a bar of 11% and 64% for predicting no change", "least_change_taken_as_resolved": "26%"}, "refractive index": {"bar": "missed, with an error in a change of 4.1% among films, against a bar of 3.5% and 19% for predicting no change", "least_change_taken_as_resolved": "7%"}, "dielectric constant κ": {"bar": "missed, with an error in a change of 37% (45% among films), against a bar of 15% and 90% for predicting no change", "least_change_taken_as_resolved": "57%"}, "mean bond length": {"bar": "missed, with an error in a change of 2.7% among films, against a bar of 2% and 22% for predicting no change", "least_change_taken_as_resolved": "4%"}, "mean coordination number": {"bar": "missed, with an error in a change of 13% (15% among films), against a bar of 10% and 69% for predicting no change", "least_change_taken_as_resolved": "17%"}}}, "atoms_in_the_cell": {"In": 8, "Mg": 7, "O": 53, "Zn": 34}, "density_g_per_cm3": 5.444, "youngs_modulus_gpa": 96.481, "mean_coordination": 4.265, "mean_bond_length_angstrom": 2.012, "formation_energy_ev_per_atom": -1.739, "static_dielectric_constant": 11.473, "refractive_index": 2.117, "bulk_modulus_gpa": 103.325, "shear_modulus_gpa": 35.883, "electronic_dielectric_constant": 4.174, "hse06_gap_between_levels_at_gamma_ev": 2.259, "failures": [], "structure_from_the_learned_potential": {"cubic_cell_side_angstrom": 10.865, "positions_angstrom": {"In": [[7.382, 4.08, 5.421], [1.13, 7.862, 3.793], [1.426, 7.003, 6.743], [6.327, 2.437, 7.796], [1.779, 1.803, 9.826], [7.55, 3.603, 1.475], [5.402, 1.063, 10.442], [8.162, 9.384, 0.294]], "Mg": [[3.249, 9.954, 4.507], [9.612, 0.429, 8.809], [4.666, 4.968, 7.453], [10.565, 3.006, 4.603], [7.659, 5.105, 9.007], [4.239, 6.999, 4.779], [10.161, 5.675, 2.6]], "O": [[2.689, 8.113, 5.319], [4.341, 3.012, 6.721], [7.36, 10.279, 3.461], [9.566, 4.863, 8.758], [2.554, 5.312, 7.419], [9.746, 1.235, 4.495], [6.661, 4.524, 3.365], [1.016, 1.206, 2.416], [4.552, 5.968, 9.343], [7.421, 7.025, 8.679], [5.909, 0.53, 8.436], [1.953, 0.392, 5.233], [0.487, 6.189, 5.007], [10.231, 7.477, 7.216], [6.643, 7.803, 0.693], [10.316, 9.043, 4.486], [0.249, 4.061, 3.061], [9.545, 7.686, 10.795], [2.582, 0.236, 8.353], [7.886, 6.151, 5.434], [8.538, 9.712, 9.159], [4.073, 2.362, 3.605], [7.543, 9.061, 6.388], [8.686, 7.016, 2.717], [9.507, 10.064, 1.753], [1.67, 9.242, 0.344], [6.884, 2.039, 5.652], [3.777, 4.296, 1.31], [1.529, 3.165, 5.211], [0.958, 6.621, 2.147], [0.961, 2.488, 7.953], [4.457, 10.151, 2.707], [0.234, 0.417, 10.066], [2.293, 8.006, 8.365], [8.941, 2.125, 1.666], [9.328, 4.867, 1.032], [5.9, 2.183, 1.467], [5.049, 6.695, 6.505], [3.338, 1.011, 0.328], [6.661, 4.459, 7.428], [6.399, 10.467, 0.637], [5.163, 2.918, 9.549], [1.045, 3.368, 0.182], [10.239, 10.8, 7.017], [9.451, 3.907, 5.903], [6.883, 4.941, 10.86], [5.148, 8.969, 8.694], [4.768, 10.604, 5.684], [1.246, 6.014, 10.476], [1.822, 9.629, 3.074], [5.735, 7.874, 3.838], [3.452, 5.509, 3.939], [8.543, 1.924, 8.014]], "Zn": [[1.179, 0.701, 6.942], [2.214, 1.863, 3.933], [0.34, 10.698, 1.061], [2.895, 10.235, 1.541], [9.697, 5.884, 6.108], [10.796, 2.705, 1.663], [8.152, 6.452, 0.777], [8.774, 1.197, 6.162], [1.977, 5.03, 1.187], [1.862, 9.636, 9.372], [9.269, 7.688, 8.884], [2.409, 3.386, 6.892], [8.872, 8.857, 3.215], [10.582, 4.735, 10.343], [6.927, 7.152, 6.794], [7.097, 6.514, 3.666], [6.905, 9.708, 8.145], [6.028, 0.493, 2.429], [2.627, 6.116, 9.257], [4.885, 1.741, 5.294], [4.98, 4.515, 10.629], [3.851, 2.361, 1.633], [4.078, 7.855, 7.625], [6.305, 9.584, 4.959], [5.641, 8.74, 2.054], [9.992, 3.288, 7.78], [4.677, 4.295, 3.197], [1.74, 4.805, 4.188], [9.559, 9.14, 6.29], [0.57, 7.642, 0.491], [5.817, 7.432, 9.81], [0.396, 10.795, 4.061], [8.737, 0.733, 2.909], [4.292, 10.643, 7.603]]}}, "structure_relaxed_by_dft": {"cubic_cell_side_angstrom": 10.826, "positions_angstrom": {"In": [[7.353, 4.061, 5.401], [1.12, 7.823, 3.791], [1.425, 6.976, 6.724], [6.287, 2.435, 7.772], [1.793, 1.799, 9.781], [7.525, 3.579, 1.452], [5.37, 1.036, 10.394], [8.138, 9.349, 0.302]], "Mg": [[3.237, 9.911, 4.488], [9.572, 0.442, 8.788], [4.642, 4.955, 7.429], [10.517, 2.988, 4.589], [7.641, 5.09, 8.959], [4.225, 6.974, 4.765], [10.114, 5.647, 2.583]], "O": [[2.683, 8.084, 5.309], [4.334, 3.011, 6.675], [7.323, 10.236, 3.43], [9.548, 4.887, 8.691], [2.551, 5.295, 7.395], [9.702, 1.228, 4.473], [6.652, 4.494, 3.343], [1.022, 1.201, 2.406], [4.536, 5.955, 9.304], [7.4, 7.008, 8.657], [5.892, 0.529, 8.397], [1.955, 0.385, 5.209], [0.486, 6.155, 5.003], [10.205, 7.459, 7.197], [6.619, 7.765, 0.704], [10.282, 9.009, 4.482], [0.226, 4.036, 3.049], [9.508, 7.66, 10.77], [2.572, 0.257, 8.319], [7.857, 6.125, 5.417], [8.515, 9.683, 9.133], [4.069, 2.344, 3.572], [7.52, 9.042, 6.366], [8.659, 6.98, 2.703], [9.49, 10.012, 1.755], [1.685, 9.194, 0.343], [6.864, 2.021, 5.631], [3.757, 4.289, 1.308], [1.517, 3.146, 5.193], [0.955, 6.583, 2.15], [0.954, 2.491, 7.93], [4.444, 10.132, 2.724], [0.255, 0.391, 10.017], [2.269, 7.987, 8.343], [8.905, 2.094, 1.613], [9.298, 4.831, 1.017], [5.876, 2.185, 1.44], [5.032, 6.673, 6.484], [3.323, 0.98, 0.32], [6.628, 4.452, 7.4], [6.381, 10.427, 0.641], [5.076, 2.892, 9.502], [1.057, 3.352, 0.169], [10.187, 10.792, 6.992], [9.413, 3.882, 5.884], [6.862, 4.902, 10.792], [5.114, 8.951, 8.683], [4.747, 10.555, 5.663], [1.236, 5.996, 10.443], [1.816, 9.577, 3.06], [5.709, 7.85, 3.838], [3.437, 5.496, 3.911], [8.49, 1.936, 8.022]], "Zn": [[1.174, 0.717, 6.906], [2.215, 1.86, 3.919], [0.366, 10.641, 1.065], [2.91, 10.167, 1.534], [9.659, 5.857, 6.113], [10.758, 2.686, 1.641], [8.114, 6.415, 0.765], [8.714, 1.184, 6.145], [1.969, 5.026, 1.199], [1.802, 9.62, 9.324], [9.255, 7.667, 8.858], [2.403, 3.377, 6.867], [8.838, 8.815, 3.218], [10.553, 4.714, 10.285], [6.906, 7.136, 6.774], [7.067, 6.491, 3.654], [6.88, 9.673, 8.121], [5.991, 0.522, 2.428], [2.618, 6.107, 9.235], [4.867, 1.716, 5.264], [4.95, 4.496, 10.583], [3.811, 2.352, 1.602], [4.056, 7.83, 7.607], [6.284, 9.549, 4.943], [5.65, 8.731, 2.065], [9.956, 3.275, 7.751], [4.671, 4.276, 3.181], [1.728, 4.78, 4.165], [9.53, 9.113, 6.281], [0.566, 7.619, 0.5], [5.795, 7.411, 9.787], [0.389, 10.756, 4.041], [8.711, 0.723, 2.884], [4.267, 10.604, 7.572]]}}, "run_times": ["r²SCAN response to a field in our DFT code, 4 runs (100 to 104 atoms): 26 to 34 s each on one H100."]}